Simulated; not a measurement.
{"series": "on α-cristobalite SiO₂(101) with 4.9 single silanols per nm²: first MMe(NMe₂)₃ binds at O–H and loses NMe₂ as HNMe₂; and in this step NH₃ replaces the grafted group's NMe₂ with NH₂, releasing HNMe₂", "what_changes": "the central atom M", "about": "These values are gathered from the members' own records, and the series may have further members that aren't given here. A pair of members is compared in the methods that have both. The methods disagree on it if two put it in opposite orders, each by more than any stated margin, and it's otherwise too close to tell if one is within that margin. Signs are counted likewise. A percentage is null where the mean size is within the margin. Agreement between methods doesn't show that they're right.", "quantities": [{"quantity": "the adsorption energy, in eV", "methods_and_checks": ["Plane-wave PAW DFT on slabs in VASP 6.6.1, with no zero-point terms. A learned potential proposed the structures, r²SCAN+rVV10 converged them, and any other method is a single point on those. This sort of step missed our check against measurements. Against 4 measured apparent activation energies, of silanes with silica's OH and of water with Al–CH₃, with zero-point terms added, r²SCAN+rVV10 was off by 0.27 eV on average (31% of their mean size), and too low in 2. On the same structures the error was 0.26 eV (30%) in HSE06-D3(BJ), 0.28 eV (33%) in rev-vdW-DF2, 0.48 eV (56%) in RPBE. Of 5 differences over 0.3 eV between those cases, r²SCAN+rVV10 had the right sign in 3, and was off by 0.45 eV (55%) on average. One reference was measured in supercritical CO₂, and one is our slope through two measured rates. No barrier of a metal precursor, or on a nitride, was checked. As a rough test of energies, one molecule's ligand exchanges in r²SCAN+rVV10 released this share of a whole cycle's measured heat, which includes the film's condensation: 72% for Al₂O₃. These checks, and any counts of repeated searches, are from calculations in our DFT code, another code. On our DFT code's structures for 81 cases, VASP's barriers and energies differed from that code's by a mean 0.016 eV in r²SCAN+rVV10 (1.4% of their mean size), by 0.009 eV or less in HSE06-D3(BJ) and RPBE (under 1%), and by 0.031 eV in rev-vdW-DF2 (3%). In the 38 quickest of 64 cases that were repeated whole, r²SCAN+rVV10's values differed by a median 0.013 eV (1%). But three of those searches ended with another path or site, and had values up to fourfold, or 1.5 eV, apart. RPBE has no dispersion term, so can put a state that dispersion binds, as it does a large adsorbed molecule, far too high. The methods' agreement is therefore also counted without it. A value “on a cluster” is a hybrid's on the slab, corrected to the named method on a cluster that is cut from it, and so isn't independent of that hybrid's."], "members": [{"member": "Si", "note": "Its own record lists a doubt.", "r²SCAN+rVV10": -0.67, "CCSD(T) on a cluster": -0.66, "HSE06-D3(BJ)": -0.67, "rev-vdW-DF2": -0.63, "RPBE": -0.34, "ωB97M-V on a cluster": -0.66}, {"member": "Sn", "note": "Its own record lists a doubt.", "r²SCAN+rVV10": -0.64, "CCSD(T) on a cluster": -0.64, "HSE06-D3(BJ)": -0.65, "rev-vdW-DF2": -0.62, "RPBE": -0.36, "ωB97M-V on a cluster": -0.64}], "agreement": {"margin": 0.03, "all methods but CCSD(T) on a cluster and RPBE and ωB97M-V on a cluster": {"on_each_member's_sign": {"agree": 2, "disagree": 0}, "on_each_pair's_order": {"agree": 0, "disagree": 0, "too_close_to_tell": 1}}, "all methods": {"on_each_member's_sign": {"agree": 2, "disagree": 0}, "on_each_pair's_order": {"agree": 0, "disagree": 0, "too_close_to_tell": 1}}, "HSE06-D3(BJ) against r²SCAN+rVV10": {"on_each_member's_sign": {"agree": 2, "disagree": 0}, "on_each_pair's_order": {"agree": 0, "disagree": 0, "too_close_to_tell": 1}, "mean_difference": -0.005, "mean_absolute_difference_as_percent_of_the_mean_size": 0.8, "mean_absolute_difference_in_changes_between_members_as_percent_of_their_mean_size": 33.3}, "rev-vdW-DF2 against r²SCAN+rVV10": {"on_each_member's_sign": {"agree": 2, "disagree": 0}, "on_each_pair's_order": {"agree": 0, "disagree": 0, "too_close_to_tell": 1}, "mean_difference": 0.03, "mean_absolute_difference_as_percent_of_the_mean_size": 4.6, "mean_absolute_difference_in_changes_between_members_as_percent_of_their_mean_size": 66.7}, "CCSD(T) on a cluster against r²SCAN+rVV10": {"on_each_member's_sign": {"agree": 2, "disagree": 0}, "on_each_pair's_order": {"agree": 0, "disagree": 0, "too_close_to_tell": 1}, "mean_difference": 0.005, "mean_absolute_difference_as_percent_of_the_mean_size": 0.8, "mean_absolute_difference_in_changes_between_members_as_percent_of_their_mean_size": 33.3}, "RPBE against r²SCAN+rVV10": {"on_each_member's_sign": {"agree": 2, "disagree": 0}, "on_each_pair's_order": {"agree": 0, "disagree": 0, "too_close_to_tell": 1}, "mean_difference": 0.305, "mean_absolute_difference_as_percent_of_the_mean_size": 46.6, "mean_absolute_difference_in_changes_between_members_as_percent_of_their_mean_size": 166.7}, "ωB97M-V on a cluster against r²SCAN+rVV10": {"on_each_member's_sign": {"agree": 2, "disagree": 0}, "on_each_pair's_order": {"agree": 0, "disagree": 0, "too_close_to_tell": 1}, "mean_difference": 0.005, "mean_absolute_difference_as_percent_of_the_mean_size": 0.8, "mean_absolute_difference_in_changes_between_members_as_percent_of_their_mean_size": 33.3}}}, {"quantity": "the reaction energy, in eV", "methods_and_checks": ["Plane-wave PAW DFT on slabs in VASP 6.6.1, with no zero-point terms. A learned potential proposed the structures, r²SCAN+rVV10 converged them, and any other method is a single point on those. This sort of step missed our check against measurements. Against 4 measured apparent activation energies, of silanes with silica's OH and of water with Al–CH₃, with zero-point terms added, r²SCAN+rVV10 was off by 0.27 eV on average (31% of their mean size), and too low in 2. On the same structures the error was 0.26 eV (30%) in HSE06-D3(BJ), 0.28 eV (33%) in rev-vdW-DF2, 0.48 eV (56%) in RPBE. Of 5 differences over 0.3 eV between those cases, r²SCAN+rVV10 had the right sign in 3, and was off by 0.45 eV (55%) on average. One reference was measured in supercritical CO₂, and one is our slope through two measured rates. No barrier of a metal precursor, or on a nitride, was checked. As a rough test of energies, one molecule's ligand exchanges in r²SCAN+rVV10 released this share of a whole cycle's measured heat, which includes the film's condensation: 72% for Al₂O₃. These checks, and any counts of repeated searches, are from calculations in our DFT code, another code. On our DFT code's structures for 81 cases, VASP's barriers and energies differed from that code's by a mean 0.016 eV in r²SCAN+rVV10 (1.4% of their mean size), by 0.009 eV or less in HSE06-D3(BJ) and RPBE (under 1%), and by 0.031 eV in rev-vdW-DF2 (3%). In the 38 quickest of 64 cases that were repeated whole, r²SCAN+rVV10's values differed by a median 0.013 eV (1%). But three of those searches ended with another path or site, and had values up to fourfold, or 1.5 eV, apart. RPBE has no dispersion term, so can put a state that dispersion binds, as it does a large adsorbed molecule, far too high. The methods' agreement is therefore also counted without it. A value “on a cluster” is a hybrid's on the slab, corrected to the named method on a cluster that is cut from it, and so isn't independent of that hybrid's."], "members": [{"member": "Si", "note": "Its own record lists a doubt.", "r²SCAN+rVV10": -0.09, "HSE06-D3(BJ)": -0.09, "rev-vdW-DF2": -0.04, "RPBE": -0.28}, {"member": "Sn", "note": "Its own record lists a doubt.", "r²SCAN+rVV10": -0.08, "HSE06-D3(BJ)": -0.08, "rev-vdW-DF2": -0.04, "RPBE": -0.33}], "agreement": {"margin": 0.03, "all methods but RPBE": {"on_each_member's_sign": {"agree": 2, "disagree": 0}, "on_each_pair's_order": {"agree": 0, "disagree": 0, "too_close_to_tell": 1}}, "all methods": {"on_each_member's_sign": {"agree": 2, "disagree": 0}, "on_each_pair's_order": {"agree": 0, "disagree": 0, "too_close_to_tell": 1}}, "HSE06-D3(BJ) against r²SCAN+rVV10": {"on_each_member's_sign": {"agree": 2, "disagree": 0}, "on_each_pair's_order": {"agree": 0, "disagree": 0, "too_close_to_tell": 1}, "mean_difference": 0.0, "mean_absolute_difference_as_percent_of_the_mean_size": 0.0, "mean_absolute_difference_in_changes_between_members_as_percent_of_their_mean_size": null}, "rev-vdW-DF2 against r²SCAN+rVV10": {"on_each_member's_sign": {"agree": 2, "disagree": 0}, "on_each_pair's_order": {"agree": 0, "disagree": 0, "too_close_to_tell": 1}, "mean_difference": 0.045, "mean_absolute_difference_as_percent_of_the_mean_size": 52.9, "mean_absolute_difference_in_changes_between_members_as_percent_of_their_mean_size": null}, "RPBE against r²SCAN+rVV10": {"on_each_member's_sign": {"agree": 2, "disagree": 0}, "on_each_pair's_order": {"agree": 0, "disagree": 0, "too_close_to_tell": 1}, "mean_difference": -0.22, "mean_absolute_difference_as_percent_of_the_mean_size": 258.8, "mean_absolute_difference_in_changes_between_members_as_percent_of_their_mean_size": null}}}]}